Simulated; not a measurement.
{"material": "amorphous Hf₅₂Sr₁₉Si₁₈Zr₁₁ oxide", "nominal_atomic_percent": {"Hf": 18.51, "O": 64.41, "Si": 6.41, "Sr": 6.76, "Zr": 3.91}, "how_its_cells_were_made": "The learned potential PET-MAD-S 1.6 cooled 6 melts of about 101 atoms (starting temperature 4200 to 4500 K) at 93 to 98 K/ps, with its pressure corrected to DFT's, to 45% of their starting temperature, and then to 300 K in a few ps. VASP, in r²SCAN+rVV10 without spin, then relaxed each glass's atoms and volume at 0 K. Springs kept the hot anions from pairing. So fast a quench leaves more disorder than a real glass has, and the composition may really crystallise or unmix.", "cell": "Number 5 of 6. One cell's values scatter about the glass's.", "atoms_in_the_cell": {"Hf": 19, "O": 65, "Si": 6, "Sr": 7, "Zr": 4}, "structure": {"method": "A learned potential's quench, last relaxed in r²SCAN+rVV10 by our DFT code.", "cubic_cell_side_angstrom": 11.095, "positions_angstrom": {"Hf": [[5.26, 4.15, 4.63], [5.67, 0.95, 10.04], [4.64, 6.48, 10.01], [6.87, 10.0, 6.37], [3.63, 9.52, 0.04], [1.45, 3.22, 10.55], [1.13, 0.84, 8.43], [2.11, 9.42, 2.86], [2.26, 5.61, 8.14], [10.39, 5.66, 10.54], [0.54, 8.65, 9.52], [2.29, 6.15, 3.93], [5.63, 7.0, 7.04], [2.1, 2.15, 2.49], [1.61, 3.79, 5.69], [3.35, 0.56, 5.32], [11.09, 10.89, 0.8], [4.2, 9.97, 8.19], [10.4, 3.45, 7.98]], "O": [[4.81, 10.83, 4.18], [2.9, 0.38, 2.43], [4.89, 8.83, 6.56], [9.81, 8.75, 8.41], [2.76, 3.34, 1.04], [1.99, 10.37, 4.7], [5.59, 2.68, 0.1], [9.49, 1.39, 1.18], [6.21, 10.51, 8.65], [3.26, 4.42, 4.41], [2.04, 2.03, 4.59], [2.39, 2.05, 9.37], [5.75, 5.52, 0.34], [10.66, 4.48, 6.15], [9.39, 5.11, 8.84], [8.92, 5.96, 3.74], [9.26, 2.44, 4.98], [2.47, 9.19, 9.04], [0.26, 10.45, 7.17], [1.4, 7.4, 2.29], [2.97, 7.41, 11.09], [8.85, 3.74, 2.34], [5.39, 6.03, 5.34], [6.17, 6.02, 8.71], [3.88, 0.06, 9.78], [4.67, 2.47, 5.78], [2.72, 0.05, 7.18], [5.2, 10.86, 0.64], [8.77, 10.61, 6.76], [3.3, 5.76, 2.04], [10.9, 2.12, 9.36], [4.47, 2.5, 2.84], [1.65, 9.69, 0.66], [5.76, 2.25, 8.35], [9.05, 10.08, 0.96], [1.86, 6.02, 5.96], [7.11, 3.86, 5.5], [0.15, 10.65, 9.87], [1.15, 5.49, 0.42], [0.72, 4.55, 9.12], [2.73, 3.94, 7.22], [3.32, 4.98, 9.86], [5.02, 8.53, 9.92], [0.61, 2.19, 6.87], [10.61, 7.62, 10.83], [5.04, 0.2, 6.68], [0.81, 7.09, 8.27], [7.21, 7.55, 2.18], [7.32, 8.11, 7.19], [7.04, 1.35, 6.11], [7.27, 9.38, 4.62], [2.9, 8.01, 4.26], [8.52, 2.91, 7.55], [8.59, 5.64, 0.29], [3.82, 6.89, 8.03], [10.54, 3.69, 0.34], [1.01, 1.53, 0.83], [11.07, 2.65, 2.87], [0.7, 4.91, 3.84], [7.57, 0.6, 10.68], [3.92, 9.1, 1.98], [7.19, 0.59, 2.29], [5.97, 4.64, 2.82], [10.28, 8.63, 5.74], [0.14, 10.25, 2.74]], "Si": [[8.04, 2.64, 6.02], [2.17, 6.53, 1.11], [8.18, 0.37, 1.05], [10.02, 2.87, 1.62], [9.98, 9.61, 7.02], [5.61, 1.71, 6.86]], "Sr": [[1.85, 8.54, 6.38], [7.72, 9.04, 9.89], [9.5, 6.65, 6.93], [9.14, 8.62, 3.29], [10.91, 0.58, 4.9], [7.23, 4.1, 9.62], [5.37, 8.22, 3.69]], "Zr": [[7.6, 5.71, 2.02], [5.13, 0.59, 2.45], [9.92, 4.3, 4.11], [4.67, 4.02, 1.25]]}}, "density": {"method": "The volume that VASP's r²SCAN+rVV10 gave after the learned potential's quench.", "known_error": "It was 4% from the measured density (root mean square) in 45 oxide glasses and dense films.", "g_per_cm3": 6.78}, "thermal_conductivity": {"method": "Calculated by the harmonic theory of Allen and Feldman, in r²SCAN+rVV10 without spin, by our plane-wave PAW DFT code. That relaxed the cell's atoms again at its volume, to 0.003 eV/Å, and found its force constants by perturbation theory, at 500 eV and Γ. They were interpolated to 4×4×4 wavevectors, with the long-ranged forces of the Born charges. A mode's diffusivity sums its couplings to the others by the heat flux, and we gave that sum's delta function a Gaussian's standard deviation of 1.1 meV, which is four spacings of the lower half of the modes. The modes have Bose–Einstein statistics, and the structure is frozen at every temperature. Anharmonicity, the long free paths of sound waves, any electrons' heat and a film's interfaces are left out.", "known_error": "It usually reads low, and it failed its check on films. For about 55 bulk oxide glasses at room temperature, it gave a median 0.8 of the measured value, and 0.65 to 1.1 for eight in ten. About a quarter of those were measured as diffusivities, which we multiplied by our own heat capacities. For 19 oxide and nitride films the median was 0.8 too, but that range was 0.5 to 1.6, and it predicted the changes between one laboratory's films no better than assuming none. In–Zn and In–Ga–Zn oxides read 0.45 to 0.75, and no oxide of Hf or Zr could be checked. Other temperatures are nearly unchecked, and the cold values can be much lower still, as Si₃N₄'s was at 100 K.", "at_300_k_w_per_m_k": 0.692, "along_x_y_and_z_at_300_k_w_per_m_k": [0.67, 0.693, 0.713], "by_temperature_w_per_m_k": {"100 K": 0.369, "150 K": 0.492, "200 K": 0.582, "250 K": 0.646, "300 K": 0.692, "400 K": 0.75, "500 K": 0.782, "600 K": 0.802}}, "dielectric_response": {"method": "Perturbation theory in r²SCAN+rVV10 by our DFT code, on a shifted 2×2×2 mesh, with the ions' part from the harmonic modes at Γ. One soft mode can dominate that part in a cell.", "known_error": "These weren't themselves checked against measurements. In 356 oxide cells both constants were a median 2% above those of a method in VASP, whose static constant erred by about 25% against measured oxides. That one was 1.6 to 1.8 times too high for five of nine films with much La or Zr, and only 0.4 to 0.6 of the four highest measured constants, those of Nb₂O₅, SrTa₂O₆, LaLuO₃ and a bismuth borate.", "electronic_dielectric_constant": 3.69, "static_dielectric_constant": 15.5, "mean_born_charges_e": {"Hf": 4.66, "O": -2.24, "Si": 3.35, "Sr": 2.6, "Zr": 4.76}}, "run_times": ["r²SCAN+rVV10 relaxation, perturbation theory with a field and Allen–Feldman sums in our DFT code (101 atoms): 760 s on 16 vCPUs (AMD EPYC)."]}